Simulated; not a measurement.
{"formula": "La2Zn4Al3Ge", "space_group": "P-4m2", "property": "Bader charges", "method": {"name": "r²SCAN, with Bader's analysis of the density", "program": "our DFT code", "known_error": "In our tests on over 100 crystals, our DFT code's and VASP's mean charges of an element differed by 0.01 e in the median, and by about 0.3 e at most, in perchlorates, where our DFT code's match a calculation with all the electrons."}, "notes": ["Sites are numbered by element in the order of the structure's list, and are given only where an element's atoms differ by 0.05 e or more.", "A Bader charge is not an oxidation state: in a salt it's usually smaller, and in an alloy it also counts how the atoms share the space.", "Our own script averages the atoms' charges, and gives any maximum of the density on a bond between two like atoms of a non-metal or metalloid to those atoms.", "Electrons between the atoms, as in an electride, count as an atom's unless the density has a maximum there."], "values": {"mean_charges_e": {"La": 1.42, "Zn": -0.99, "Al": 0.63, "Ge": -0.75}, "charges_of_unlike_sites_e": {"Zn1": -1.05, "Zn2": -1.07, "Zn3": -0.93, "Al1": 0.54, "Al2": 0.67}, "mean_basin_volumes_Å3": {"La": 23.2, "Zn": 21.3, "Al": 14.8, "Ge": 22.9}}, "structure": {"cell": {"a": 4.336, "c": 10.579}, "sites": [["La", "2g", 0, 0.5, 0.2483], ["Zn", "1a", 0, 0, 0], ["Zn", "1b", 0.5, 0.5, 0], ["Zn", "2g", 0, 0.5, 0.6357], ["Al", "1c", 0.5, 0.5, 0.5], ["Al", "2g", 0, 0.5, 0.8716], ["Ge", "1d", 0, 0, 0.5]], "relaxed_in": "r²SCAN", "starting_structure": "a calculated one from the Alexandria database"}, "ground_state": {"method": "r²SCAN", "program": "our DFT code", "energy_above_hull_meV_per_atom": 61, "magnetic_order": "none"}, "run_times": {"this_property": ["Our DFT code, r²SCAN single point with Bader charges (10 atoms, 432 k-points): 32 s on 4 vCPUs (AMD EPYC)."]}}